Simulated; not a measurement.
{"series": "CH4* → CH3* + H* on CoAl(110)", "what_changes": "the layer that covers the face", "about": "These values are gathered from the members' own records, and the series may have further members that aren't given here. A pair of members is compared in the methods that have both. The methods disagree on it if two put it in opposite orders, each by more than any stated margin, and it's otherwise too close to tell if one is within that margin. Signs are counted likewise. A percentage is null where the mean size is within the margin. Agreement between methods doesn't show that they're right.", "quantities": [{"quantity": "the top above the free molecule, in eV", "methods_and_checks": ["Plane-wave PAW DFT. rev-vdW-DF2 made the structures and vibrations, from starts that learned potentials proposed, and r²SCAN+rVV10, optB88-vdW and RPBE are single points on those structures. optB88-vdW is close kin to rev-vdW-DF2, so their agreement shows little. RPBE has no dispersion, so it binds large fragments too weakly, to the slab and to each other. A star marks what is adsorbed. Energies are electronic, with no zero-point energy unless they say so. PET-MAD ran with D3 dispersion. A covered cell keeps its whole layer, and no barrier to getting through that is counted. Against 15 barriers of small molecules on Ru, Rh, Ir and NiAl, derived from measurements (three are those of functionals that match molecular beams, one of them RPBE), the mean absolute error was 0.41 eV (46% of the mean size) in rev-vdW-DF2, 0.50 (55%) in r²SCAN+rVV10, 0.35 (39%) in optB88-vdW and 0.16 (18%) in RPBE. On average rev-vdW-DF2 put the 7 from the gas 0.56 eV (77%) too low, the 5 splittings on the surface 0.29 eV (31%) too low and the 3 recombinations 0.28 eV (22%) too high. In rev-vdW-DF2, 29 differences between them of over 0.2 eV (0.87 on average) were 58% off, and 86% had the right sign. So rev-vdW-DF2 missed our pass mark (0.2 eV and 25%, with differences under 50% off and 85% right in sign). RPBE met it. Trends between faces are barely tested. No measured case had a halogen, a precursor or a large ligand, or was on Mo or a silicide. That check is of clean faces. Among spectators only two values were checked, water's binding among O on Ru and CO's barrier to burning among O on Rh (with 0.44 of a layer, against the measured 0.5), and the mean absolute error was 0.18 eV (20% of the mean size) in rev-vdW-DF2, 0.33 (37%) in r²SCAN+rVV10, 0.18 (21%) in optB88-vdW and 0.27 (30%) in RPBE. These are too few for a pass."], "members": [{"member": "none", "rev-vdW-DF2": 0.48, "r²SCAN+rVV10": 0.39, "optB88-vdW": 0.56, "RPBE": 0.98}, {"member": "AlCl*, 4 in the cell, or 4.4 a nm²", "note": "Its own record lists doubts.", "rev-vdW-DF2": 0.39, "r²SCAN+rVV10": 0.39, "optB88-vdW": 0.45, "RPBE": 1.04}, {"member": "Al(CH3)*, 6 in the cell, or 6.6 a nm²", "note": "Its own record lists doubts.", "rev-vdW-DF2": 1.23, "r²SCAN+rVV10": 0.99, "optB88-vdW": 1.32, "RPBE": 2.15}, {"member": "CH3*, 7 in the cell, or 7.7 a nm²", "note": "Its own record lists doubts.", "rev-vdW-DF2": 1.23, "r²SCAN+rVV10": 1.15, "optB88-vdW": 1.27, "RPBE": 2.07}], "agreement": {"margin": 0.05, "all methods but RPBE": {"on_each_member's_sign": {"agree": 4, "disagree": 0}, "on_each_pair's_order": {"agree": 4, "disagree": 0, "too_close_to_tell": 2}}, "all methods": {"on_each_member's_sign": {"agree": 4, "disagree": 0}, "on_each_pair's_order": {"agree": 4, "disagree": 2}}, "r²SCAN+rVV10 against rev-vdW-DF2": {"on_each_member's_sign": {"agree": 4, "disagree": 0}, "on_each_pair's_order": {"agree": 4, "disagree": 0, "too_close_to_tell": 2}, "mean_difference": -0.103, "mean_absolute_difference_as_percent_of_the_mean_size": 12.3, "mean_absolute_difference_in_changes_between_members_as_percent_of_their_mean_size": 22.3}, "optB88-vdW against rev-vdW-DF2": {"on_each_member's_sign": {"agree": 4, "disagree": 0}, "on_each_pair's_order": {"agree": 5, "disagree": 0, "too_close_to_tell": 1}, "mean_difference": 0.0675, "mean_absolute_difference_as_percent_of_the_mean_size": 8.1, "mean_absolute_difference_in_changes_between_members_as_percent_of_their_mean_size": 5.2}, "RPBE against rev-vdW-DF2": {"on_each_member's_sign": {"agree": 4, "disagree": 0}, "on_each_pair's_order": {"agree": 4, "disagree": 1, "too_close_to_tell": 1}, "mean_difference": 0.727, "mean_absolute_difference_as_percent_of_the_mean_size": 87.4, "mean_absolute_difference_in_changes_between_members_as_percent_of_their_mean_size": 44.3}}}]}